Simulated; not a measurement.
{"formula": "YScAs2", "space_group": "R-3m", "property": "optical response and colour of a metal", "method": {"name": "r²SCAN", "program": "dft", "known_error": "In our tests on 21 metals, its reflectance near 633 nm missed the measured one by 4 percentage points in the median, but by 19 to 28 in copper, TiN and AuAl₂, and in an earlier test by 38 in VN."}, "notes": ["The spectrum is that of independent particles, without local fields or spin–orbit coupling. The free electrons' damping isn't calculated, but taken as 0.1 eV. The transitions between bands are smeared by 0.1 eV, and their lifetimes, which would smooth peaks and dips, are left out.", "A reflectance is a flat surface's at normal incidence, and the colour is that of its mirror reflection in daylight. They and ε are means over polarisations. The film is free-standing and has that mean ε, and the sunlight is AM1.5G. The sphere is far smaller than the wavelength, and a value for a range is a mean over photon energy. The dip is the lowest clear local minimum from 390 to 750 nm, and its place is only rough.", "The lowest plasmon is taken as the first energy at which ε₁ rises through zero with an ε₂ under 2, or under 5 if that zero is sharp. The strongest peak of energy loss can lie far higher. Over 8 eV ε₁ often grazes zero, so the plasmon can be many eV wide, and another zero could have counted. Its energy hasn't been tested against measurement."], "values": {"unscreened_plasma_energy_of_free_electrons_eV": 2.22, "polarisation_of_plasmon_and_onset": "none, as they are those of the mean ε", "lowest_plasmon_eV": 16.62, "interband_onset_eV": null, "reflectance_percent": {"450 nm": 38, "550 nm": 39, "633 nm": 40, "650 nm": 40}, "permittivity_at_633_nm": {"ε1": 8.8, "ε2": 12}, "dip_in_reflectance": {"wavelength_nm": 400, "reflectance_percent": 37}, "interband_ε2": {"0.5 eV": 2.2, "0.75 eV": 0.31, "1 eV": 3.0, "1.25 eV": 14, "1.5 eV": 15, "2 eV": 12, "3 eV": 11, "5 eV": 8.2}, "colour_CIELAB": {"L*": 69, "a*": 0, "b*": 1, "C*": 1}, "sunlight_absorbed_by_an_opaque_piece_percent": 60, "daylight_through_a_10_nm_film_percent": 35, "width_of_hyperbolic_range_eV": 0.0, "absorption_of_a_small_sphere_in_water_um2_per_um3": {"400 to 700 nm": 12, "700 to 1350 nm": 3.7}, "mean_interband_ε2_from_800_to_2500_nm": 6.8}, "structure": {"cell": {"a": 3.999, "c": 19.553}, "sites": [["Y", "3a", 0, 0, 0], ["Sc", "3b", 0, 0, 0.5], ["As", "6c", 0, 0, 0.245]], "relaxed_in": "r²SCAN", "starting_structure": "a calculated one from the Alexandria database"}, "ground_state": {"method": "r²SCAN", "program": "dft", "energy_above_hull_meV_per_atom": 17, "magnetic_order": "none"}, "notes_on_the_results": {"notes": ["The mean ε₁ first rises through zero at 0.57 eV, but with an ε₂ of 4.0 that is too damped to count as a plasmon. With such a loss a zero counts only if its width is under a fifth of its energy, and this one's width is 0.12 eV, which depends on the assumed damping. The lowest zero that is sharp, or has little loss, is the plasmon at 16.62 eV.", "Up to 8 eV, the mean ε₂ of the transitions between bands has a local peak of 16 at 1.4 eV. It is already over 1 at 0.3 eV, the lowest energy that is looked at, so no onset is given. But it falls under 1 higher up. Counting only energies below 5 eV, it stays there longest from 0.61 eV, and that stretch ends at 0.91 eV. A clear window, in which it stays under 1 just above the plasmon, is looked for only where the plasmon lies under 5 eV.", "Between 0.5 and 5 eV, a small sphere of it in water absorbs with its most prominent peak at 0.53 eV, where its cross-section for each volume is 11 μm² per μm³ and ε is −2.3 + 4.7i for the polarisation that absorbs most. By 5 eV that cross-section has risen further, to 52. The sphere's plasmon needs ε₁ near −3.5 and a small ε₂.", "From 5.35 eV to 5.90 eV, ε₁ is negative for one polarisation and positive for another. But to count as hyperbolic it has to be larger in size than ε₂ in both, and no such range is 0.05 eV wide. Within that stretch it comes nearest at 5.56 eV, where ε is −0.74 + 7.6i across c and 1.1 + 7.9i along c."]}, "run_times": {"this_property": ["r²SCAN single point with independent-particle optics (4 atoms, 864 k-points, 64 bands, k·p interpolation between the k-points): 37 s on 4 vCPUs (AMD EPYC)."]}}